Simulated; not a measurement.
{"formula": "Be5Te3Se2", "space_group": "I-4m2", "property": "surface energy and band edges", "of": {"face": "(1 1 10)", "termination": "Be5Te3Se2, with Be5Te3Se2 at 1.93 Å beneath it as cut"}, "method": {"name": "r²SCAN on a slab, with HSE06 for the band edges that are marked so", "program": "dft", "known_error": "In our tests on ten faces, ionisation energies were on average 0.4 eV off in HSE06 and 0.8 in r²SCAN, and up to 1.1 and 1.7 too low (MgO), and seven faces' affinities 0.3 and 0.4 eV off on average, and up to 0.9 and 1.2; the surface energy is untested."}, "notes": ["The band edges are the crystal's own, and leave out the face's states in the gap.", "The cut breaks 5.7 Be–Te (2.42 Å) and 3.8 Be–Se (2.29 Å) bonds per nm², for the two new faces together.", "The slab is bare and stoichiometric. A learned potential (PET-OMat) chose its cut and starting positions, from which r²SCAN relaxed it, with its middle held. A reconstruction may have been missed.", "The remaining notes are on the crystal's structure and ground state.", "The gap in r²SCAN is typically 20 to 30% too narrow, by our tests.", "With spin–orbit coupling a gap in r²SCAN is usually too narrow, so it needn't be nearer the real one than the gap without."], "values": {"surface_energy_J_per_m2": 0.43, "ionisation_energy_eV": 5.5, "electron_affinity_eV": 3.17, "ionisation_energy_hse06_eV": 5.75, "electron_affinity_hse06_eV": 3.09, "gap_at_face_eV": 2.06, "empty_surface_states_below_conduction_bottom_eV": 0.27, "tensile_surface_stress_averaged_over_directions_N_per_m": 0.5, "outer_atoms_move_out_from_slab_middle_A": {"Be": {"least": -0.59, "greatest": -0.35}, "Te": 0.26, "Se": -0.05}}, "structure": {"cell": {"a": 3.871, "c": 27.197}, "sites": [["Be", "2a", 0, 0, 0], ["Be", "4e", 0, 0, 0.1968], ["Be", "4e", 0, 0, 0.4098], ["Te", "2c", 0, 0.5, 0.25], ["Te", "4f", 0, 0.5, 0.6437], ["Se", "4f", 0, 0.5, 0.0451]], "relaxed_in": "r²SCAN", "starting_structure": "a calculated one, made by putting other elements into a structure from the Materials Project or the Crystallography Open Database and relaxing it with the learned potential PET-OMat", "slab": {"atoms": 90, "thickness_A": 17.4, "surface_cell": {"a": 5.47, "b": 19.29, "gamma": 90.0}}}, "ground_state": {"method": "r²SCAN", "program": "dft", "energy_above_hull_meV_per_atom": 34, "magnetic_order": "none"}, "notes_on_the_results": {"notes": ["The values leave out spin–orbit coupling, which takes the crystal's gap from 2.33 to 2.06 eV, and can move both band edges."]}, "run_times": {"this_property": ["The learned potential PET-OMat, first guess at the structure, which DFT may not use (10 atoms): 9 s on 4 vCPUs (Intel Xeon).", "The learned potential PET-OMat, screening and relaxations of candidate slabs, 4 runs (at most 128 atoms): from 24 s (1 face) to 4.5 min (14 faces) on 16 vCPUs, summing to 6.8 min.", "r²SCAN relaxation in a fixed cell, 5 runs (cell with vacuum): from 13 s (40 atoms, 9 k-points, 2 steps) to 52 s (90 atoms, 5 k-points, 5 steps) on 16 vCPUs (AMD EPYC), summing to 3.0 min.", "r²SCAN relaxation in a fixed cell (20 atoms, 9 k-points, cell with vacuum, 6 steps): 36 s on 4 vCPUs (AMD EPYC).", "r²SCAN single point, 12 runs: from 15 s (40 atoms, 16 k-points, cell with vacuum) to 1.9 min (50 atoms, 56 k-points, cell with vacuum) on 16 vCPUs (AMD EPYC), summing to 8.5 min.", "r²SCAN single point, 6 runs: from 15 s (10 atoms, 104 k-points) to 30 s (20 atoms, 16 k-points, cell with vacuum) on 4 vCPUs (AMD EPYC), summing to 1.9 min.", "r²SCAN single point with band energies, 3 runs (cell with vacuum): from 46 s (40 atoms, 16 k-points, bands at 28 k-points) to 2.5 min (90 atoms, 8 k-points, bands at 13 k-points) on 16 vCPUs (AMD EPYC), summing to 5.6 min.", "r²SCAN single point with band energies (10 atoms, 49 k-points, bands at 1 k-point): 7 s on 4 vCPUs (AMD EPYC).", "HSE06 single point with band energies (10 atoms, 49 k-points, bands at 3 k-points): 12 s on 16 vCPUs (AMD EPYC).", "HSE06 single point, 3 runs (cell with vacuum): from 25 s (20 atoms, 9 k-points) to 3.2 min (60 atoms, 4 k-points) on 16 vCPUs (AMD EPYC), summing to 5.7 min.", "Together these used 8.1 vCPU-hours.", "These runs were for 5 cuts of its faces together."]}}